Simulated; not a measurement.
{"formula": "C6H6BrCuNO4", "space_group": "P2_1/c", "property": "electric field gradients and quadrupole couplings", "method": {"name": "r²SCAN+rVV10", "program": "dft", "known_error": "In our tests on 74 crystals, none a known magnet or with a U, 83 quadrupole couplings lay typically 10% from the measured ones, but small ones can be far off, and in four salts with nearly degenerate d orbitals Fe's Mössbauer splittings were mostly 1.6 to 3 times too large."}, "notes": ["The gradients are for atoms at rest. Vzz is the tensor's principal value of largest size. A coupling is the size of eQVzz/h, for the isotope's tabulated quadrupole moment Q (Stone, IAEA, INDC(NDS)-0833, 2021). A site's number counts its element's sites in the structure's order.", "The gradients are those of the magnetic state, whose order, uneven filling of the orbitals or slight distortion can give a site a gradient or an asymmetry that the structure's symmetry forbids. Where it makes a site's atoms differ, the largest is given. An NQR line leaves out the hyperfine field of that order, which would split it.", "Our tests had no ²H, and no ¹⁴N in a molecule. Where water or a CH₃, NH₃ or NH₄ group turns, a measured coupling is an average, and can be far smaller.", "The remaining notes are on the crystal's structure and ground state.", "r²SCAN binds monovalent Cu in oxides too weakly against divalent Cu and the metal, by about 0.1 eV for each Cu atom in our test against measurement. So it makes Cu₂O unstable against CuO and Cu, though the real one is stable. r²SCAN binds monovalent Cu in halides too weakly against divalent Cu and the metal, by 0.3 to 0.5 eV for each Cu atom in our tests against measurement. So it makes the real CuCl, CuBr and CuI unstable, and halides with less Cu too stable.", "Without a U, the gap in r²SCAN+rVV10 of a compound with moments on an open d shell can be several times too narrow.", "r²SCAN+rVV10 can choose the wrong magnetic order, or give one to a crystal that really has none."], "caution": "The crystal's structure or ground state is in some doubt; see the notes after the results.", "values": {"sites": {"N": {"Vzz_1e21_V_per_m2": 4.8, "asymmetry": 0.42, "isotope": "14N", "quadrupole_coupling_size_MHz": 2.37, "highest_NQR_line_MHz": 2.03}, "H1": {"Vzz_1e21_V_per_m2": 2.82, "asymmetry": 0.04, "isotope": "2H", "quadrupole_coupling_size_MHz": 0.195, "highest_NQR_line_MHz": 0.148}, "H2": {"Vzz_1e21_V_per_m2": 2.87, "asymmetry": 0.06, "isotope": "2H", "quadrupole_coupling_size_MHz": 0.198, "highest_NQR_line_MHz": 0.152}, "H3": {"Vzz_1e21_V_per_m2": 2.76, "asymmetry": 0.09, "isotope": "2H", "quadrupole_coupling_size_MHz": 0.191, "highest_NQR_line_MHz": 0.147}, "H4": {"Vzz_1e21_V_per_m2": 2.78, "asymmetry": 0.04, "isotope": "2H", "quadrupole_coupling_size_MHz": 0.192, "highest_NQR_line_MHz": 0.146}, "H5": {"Vzz_1e21_V_per_m2": 3.15, "asymmetry": 0.12, "isotope": "2H", "quadrupole_coupling_size_MHz": 0.218, "highest_NQR_line_MHz": 0.17}, "H6": {"Vzz_1e21_V_per_m2": 3.49, "asymmetry": 0.09, "isotope": "2H", "quadrupole_coupling_size_MHz": 0.241, "highest_NQR_line_MHz": 0.187}, "Cu": {"Vzz_1e21_V_per_m2": -14.8, "asymmetry": 0.21, "Vzz_axis": "at 88° to its shortest bond (to O)", "isotope": "63Cu", "quadrupole_coupling_size_MHz": 78.7, "highest_NQR_line_MHz": 39.6}, "C1": {"Vzz_1e21_V_per_m2": 3.36, "asymmetry": 0.15}, "C2": {"Vzz_1e21_V_per_m2": 3.18, "asymmetry": 0.3}, "C3": {"Vzz_1e21_V_per_m2": 3.81, "asymmetry": 0.17}, "C4": {"Vzz_1e21_V_per_m2": -3.31, "asymmetry": 0.25}, "C5": {"Vzz_1e21_V_per_m2": -2.56, "asymmetry": 0.07}, "C6": {"Vzz_1e21_V_per_m2": 3.1, "asymmetry": 0.37}, "O1": {"Vzz_1e21_V_per_m2": -13.3, "asymmetry": 0.32, "isotope": "17O", "quadrupole_coupling_size_MHz": 8.26, "highest_NQR_line_MHz": 2.43}, "O2": {"Vzz_1e21_V_per_m2": 25.6, "asymmetry": 0.5, "isotope": "17O", "quadrupole_coupling_size_MHz": 15.8, "highest_NQR_line_MHz": 4.55}, "O3": {"Vzz_1e21_V_per_m2": 10.9, "asymmetry": 0.65, "isotope": "17O", "quadrupole_coupling_size_MHz": 6.75, "highest_NQR_line_MHz": 1.89}, "O4": {"Vzz_1e21_V_per_m2": -11.5, "asymmetry": 0.77, "isotope": "17O", "quadrupole_coupling_size_MHz": 7.15, "highest_NQR_line_MHz": 1.97}, "Br": {"Vzz_1e21_V_per_m2": 23.3, "asymmetry": 0.41, "isotope": "79Br", "quadrupole_coupling_size_MHz": 174, "highest_NQR_line_MHz": 89.2}}}, "structure": {"cell": {"a": 9.616, "b": 9.71, "c": 9.471, "beta": 111.03}, "sites": [["N", "4e", 0.2168, 0.0366, 0.3853], ["H", "4e", 0.013, 0.2463, 0.5115], ["H", "4e", 0.1247, 0.0641, 0.8344], ["H", "4e", 0.1503, 0.6129, 0.7233], ["H", "4e", 0.1924, 0.6233, 0.1903], ["H", "4e", 0.4705, 0.6282, 0.3208], ["H", "4e", 0.4844, -0.0169, 0.2163], ["Cu", "4e", 0.4918, 0.1561, 0.4132], ["C", "4e", 0.0393, 0.0055, 0.7495], ["C", "4e", 0.0364, 0.1675, 0.442], ["C", "4e", 0.0769, 0.5986, 0.1688], ["C", "4e", 0.1082, 0.5355, 0.7797], ["C", "4e", 0.1846, 0.1366, 0.4691], ["C", "4e", 0.3068, 0.2138, 0.5878], ["O", "4e", 0.2807, 0.2453, 0.1993], ["O", "4e", 0.3557, 0.0027, 0.4057], ["O", "4e", 0.428, 0.2383, 0.5649], ["O", "4e", 0.4467, 0.5594, 0.2386], ["Br", "4e", 0.3206, 0.6695, 0.5483]], "relaxed_in": "r²SCAN+rVV10", "starting_structure": "a measured one from the Crystallography Open Database"}, "ground_state": {"method": "r²SCAN+rVV10", "program": "dft", "energy_above_hull_meV_per_atom": 271, "magnetic_order": "ferromagnetic", "kind_of_order_is_decided_in_this_method": false}, "notes_on_the_results": {"notes": ["By Löwdin's projections, Cu's d orbitals hold 9.31 electrons, and dxy + dx²−y² − (dxz + dyz)/2 − dz² is −0.59, with z along the axis of Vzz. These counts move charge from anions to cations, so they compare only between sites with like neighbours, and to about 0.03 electron. A positive imbalance makes Vzz more positive, but uneven p orbitals, which aren't counted, often outweigh it.", "The remaining notes are on the crystal's structure and ground state.", "The magnetic order is undecided, since the lowest states are too close to rank with confidence.", "The gap depends on the order: in r²SCAN+rVV10 and on the same k-points, another state, with opposed spins and no net moment, has a gap that is 0.08 eV wider."]}, "run_times": {"this_property": ["r²SCAN+rVV10 single point with electric field gradients (76 atoms, 48 k-points, spin-polarised): 2.0 min on 16 vCPUs (AMD EPYC).", "r²SCAN+rVV10 single point (76 atoms, 48 k-points, spin-polarised): 2.8 min on 16 vCPUs (AMD EPYC).", "Together these used 76 vCPU-minutes."]}}